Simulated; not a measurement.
{"material": "amorphous Hf₈₇Si₁₃ oxynitride with 31% N", "nominal_atomic_percent": {"Hf": 31.85, "N": 19.65, "O": 43.74, "Si": 4.76}, "how_its_cells_were_made": "The learned potential PET-MAD-S 1.6 cooled 6 melts of about 102 atoms (starting temperature 4100 to 4400 K) at 90 to 98 K/ps, with its pressure corrected to DFT's, to 45% of their starting temperature, and then to 300 K in a few ps. VASP, in r²SCAN+rVV10 without spin, then relaxed each glass's atoms and volume at 0 K. Springs kept the hot anions from pairing. So fast a quench leaves more disorder than a real glass has, and the composition may really crystallise or unmix.", "cell": "Number 1 of 6. One cell's values scatter about the glass's.", "atoms_in_the_cell": {"Hf": 32, "N": 20, "O": 44, "Si": 5}, "structure": {"method": "A learned potential's quench, last relaxed in r²SCAN+rVV10 by our DFT code.", "cubic_cell_side_angstrom": 10.761, "positions_angstrom": {"Hf": [[4.18, 6.33, 5.23], [5.55, 5.7, 9.85], [9.3, 8.33, 7.64], [5.4, 1.22, 3.21], [2.67, 2.51, 4.58], [6.06, 8.35, 6.85], [10.39, 2.12, 6.93], [7.27, 2.94, 8.17], [10.69, 4.67, 4.58], [7.48, 3.45, 1.07], [9.43, 1.41, 9.83], [9.83, 5.2, 9.72], [8.63, 0.13, 1.92], [1.36, 10.13, 7.44], [2.34, 4.19, 7.49], [6.62, 0.01, 9.0], [8.03, 8.36, 10.66], [2.57, 6.85, 2.4], [7.88, 2.82, 4.32], [0.14, 10.66, 4.44], [5.72, 8.03, 2.19], [4.6, 4.37, 2.54], [4.57, 0.98, 6.66], [3.94, 10.38, 0.8], [0.02, 2.99, 1.73], [8.54, 8.03, 4.04], [4.9, 2.58, 10.17], [7.98, 0.03, 6.02], [2.13, 5.15, 10.49], [0.78, 8.42, 10.4], [7.84, 5.7, 6.47], [3.44, 9.65, 3.92]], "N": [[0.28, 4.48, 0.42], [6.12, 10.35, 7.0], [0.61, 1.11, 8.55], [3.93, 0.8, 4.69], [2.42, 8.39, 8.63], [5.49, 4.24, 0.62], [7.97, 8.37, 5.99], [5.3, 10.06, 2.73], [8.37, 1.09, 7.84], [1.84, 10.59, 2.93], [2.92, 6.07, 6.83], [3.61, 8.52, 1.96], [9.09, 2.14, 0.91], [4.89, 9.57, 9.97], [1.08, 5.96, 8.88], [0.57, 3.89, 6.37], [5.51, 1.93, 8.24], [7.06, 2.34, 10.12], [7.62, 8.81, 8.68], [0.86, 1.5, 0.49]], "O": [[1.78, 3.32, 9.32], [10.64, 8.5, 4.11], [8.15, 10.54, 10.58], [7.99, 3.74, 6.17], [3.94, 4.42, 9.27], [3.22, 1.32, 10.09], [1.09, 3.34, 3.52], [6.86, 7.23, 3.58], [3.16, 0.06, 7.55], [5.11, 7.4, 8.39], [2.88, 4.98, 1.62], [1.38, 6.96, 0.82], [5.98, 6.22, 6.08], [9.32, 3.77, 3.24], [7.43, 1.5, 2.72], [3.37, 2.81, 6.52], [8.69, 10.14, 4.01], [10.7, 9.24, 8.76], [4.57, 6.38, 3.04], [4.69, 8.43, 5.38], [8.2, 4.99, 0.13], [1.69, 9.46, 5.44], [3.8, 6.83, 10.36], [1.96, 9.94, 0.33], [10.05, 10.1, 6.44], [1.11, 1.22, 5.7], [0.92, 6.27, 4.08], [2.66, 7.66, 4.34], [0.7, 7.52, 6.59], [3.65, 4.48, 4.5], [9.34, 1.58, 5.2], [6.59, 1.43, 5.13], [6.79, 4.96, 8.36], [9.47, 3.3, 8.76], [10.4, 0.83, 2.65], [10.42, 9.74, 1.0], [9.08, 6.05, 4.89], [9.13, 6.31, 7.85], [3.8, 2.55, 2.83], [5.13, 1.29, 1.02], [9.67, 7.34, 10.34], [7.86, 8.9, 1.89], [6.45, 3.72, 3.17], [6.41, 7.22, 0.35]], "Si": [[1.11, 7.81, 4.97], [1.84, 6.98, 7.76], [4.01, 8.18, 9.36], [1.68, 1.74, 9.77], [0.92, 0.04, 1.48]]}}, "density": {"method": "The volume that VASP's r²SCAN+rVV10 gave after the learned potential's quench.", "known_error": "It was 4% from the measured density (root mean square) in 45 oxide glasses and dense films.", "g_per_cm3": 9.11}, "thermal_conductivity": {"method": "Calculated by the harmonic theory of Allen and Feldman, in r²SCAN+rVV10 without spin, by our plane-wave PAW DFT code. That relaxed the cell's atoms again at its volume, to 0.003 eV/Å, and found its force constants by perturbation theory, at 500 eV and Γ. They were interpolated to 4×4×4 wavevectors, with the long-ranged forces of the Born charges. A mode's diffusivity sums its couplings to the others by the heat flux, and we gave that sum's delta function a Gaussian's standard deviation of 1.2 meV, which is four spacings of the lower half of the modes. The modes have Bose–Einstein statistics, and the structure is frozen at every temperature. Anharmonicity, the long free paths of sound waves, any electrons' heat and a film's interfaces are left out.", "known_error": "It usually reads low, and it failed its check on films. For about 55 bulk oxide glasses at room temperature, it gave a median 0.8 of the measured value, and 0.65 to 1.1 for eight in ten. About a quarter of those were measured as diffusivities, which we multiplied by our own heat capacities. For 19 oxide and nitride films the median was 0.8 too, but that range was 0.5 to 1.6, and it predicted the changes between one laboratory's films no better than assuming none. In–Zn and In–Ga–Zn oxides read 0.45 to 0.75, and no oxide of Hf or Zr could be checked. Other temperatures are nearly unchecked, and the cold values can be much lower still, as Si₃N₄'s was at 100 K.", "at_300_k_w_per_m_k": 0.804, "along_x_y_and_z_at_300_k_w_per_m_k": [0.789, 0.819, 0.803], "by_temperature_w_per_m_k": {"100 K": 0.391, "150 K": 0.54, "200 K": 0.655, "250 K": 0.741, "300 K": 0.804, "400 K": 0.884, "500 K": 0.93, "600 K": 0.958}}, "dielectric_response": {"method": "Perturbation theory in r²SCAN+rVV10 by our DFT code, on a shifted 2×2×2 mesh, with the ions' part from the harmonic modes at Γ. One soft mode can dominate that part in a cell.", "known_error": "These weren't themselves checked against measurements. In 356 oxide cells both constants were a median 2% above those of a method in VASP, whose static constant erred by about 25% against measured oxides. That one was 1.6 to 1.8 times too high for five of nine films with much La or Zr, and only 0.4 to 0.6 of the four highest measured constants, those of Nb₂O₅, SrTa₂O₆, LaLuO₃ and a bismuth borate.", "electronic_dielectric_constant": 5.12, "static_dielectric_constant": 22.8, "mean_born_charges_e": {"Hf": 4.89, "N": -3.05, "O": -2.57, "Si": 3.54}}, "run_times": ["r²SCAN+rVV10 relaxation, perturbation theory with a field and Allen–Feldman sums in our DFT code (101 atoms): 843 s on 16 vCPUs (AMD EPYC)."]}